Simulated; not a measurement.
{"formula": "YFe", "space_group": "R-3m", "property": "one free layer's structure and bands, and the energy to peel it off the crystal", "method": {"name": "r²SCAN+rVV10", "program": "dft", "known_error": "Layers with moments or a Hubbard U are all but untested against measurement, and in our tests of r²SCAN+rVV10 on others its exfoliation energies lay within the wide scatter of measurements for three crystals and 35% under the one measurement for a fourth, and of gapless layers only graphene has been compared, whose work function it put 0.3 eV too low."}, "notes": ["Those differ slightly, which adds to the error of any difference between the runs, and can by itself fail a check.", "Energies are for each Å² that the layer has in the crystal.", "The layer's values leave out spin–orbit coupling.", "The free layer keeps the order of spins that it has within the crystal, and no other was tried.", "r²SCAN can give a metal moments that the real one lacks, so the layer's may be false, and so may the bands that it has with them.", "The layer was relaxed with about 14 Å of vacuum between its images, keeping its symmetry, and wasn't tested for distortions or unstable vibrations. Its cell is converged to about 0.3% by its stress, with any steps made between relaxations in fixed cells.", "The space group and the ground state are the bulk crystal's, as are the sizes of the errors in the later notes, though their warnings about the method hold for the layer too.", "The remaining notes are on the crystal's structure and ground state.", "r²SCAN puts the magnetic metals Cr, Fe and Co too low in energy beside many of their compounds, so one that has been made can seem unstable, most of all where that element is among its competing phases.", "r²SCAN+rVV10 can give a metal moments that are too large, or that the real one lacks, and can choose the wrong order."], "caution": "Some of these results are doubtful; see the notes after them.", "structure": {"free_layer": {"layer_group_in_its_standard_setting": "p6/mmm", "cell": {"a": 3.899, "b": 3.899, "gamma": 120.0}, "columns": ["element", "x", "y", "height_Å", "moment_within_its_sphere_μB"], "atoms": [["Y", 0.0, 0.0, -1.847, -0.08], ["Y", 0.0, 0.0, 1.847, -0.08], ["Fe", 0.3333, 0.6667, 0.0, 1.78], ["Fe", 0.6667, 0.3333, 0.0, 1.78]], "relaxed_in": "r²SCAN+rVV10"}, "bulk_crystal": {"cell": {"a": 4.003, "c": 19.921}, "sites": [["Y", "6c", 0, 0, 0.0911], ["Fe", "6c", 0, 0, 0.3249]], "relaxed_in": "r²SCAN+rVV10", "starting_structure": "a calculated one, made by putting other elements into a structure from the Materials Project or the Crystallography Open Database and relaxing it with the learned potential PET-OMat"}}, "values": {"exfoliation_energy_meV_per_Å2": 82.8, "exfoliation_energy_meV_per_atom": 287, "layer_band_gap_eV": 0.0, "layer_states_at_fermi_level_per_eV_per_atom": 0.78, "layer_work_function_eV": 3.24, "layer_magnetic_order": "ferromagnetic", "layer_net_moment_μB_per_formula_unit": 1.84, "layer_thickness_between_outermost_nuclei_Å": 3.69, "layer_strain_when_freed_percent": -2.6, "layer_spacing_in_the_crystal_Å": 6.64, "shortest_contact_between_layers_Å": 3.79}, "ground_state": {"method": "r²SCAN+rVV10", "program": "dft", "energy_above_hull_meV_per_atom": 170, "magnetic_order": "ferromagnetic"}, "notes_on_the_results": {"notes": ["The shortest contact between the crystal's layers is Y–Y, which may be partly a chemical bond, unlike those in the van der Waals crystals of our tests.", "The remaining notes are on the crystal's structure and ground state.", "Another structure of this formula, one built by analogy in space group Pnma, lies 35 meV per atom below the crystal."]}, "run_times": {"this_property": ["r²SCAN+rVV10 single point (4 atoms, 1,960 k-points, spin-polarised): 16 s on 16 vCPUs (AMD EPYC).", "r²SCAN+rVV10 single point (4 atoms, 1,960 k-points, spin-polarised): 4 s on one H100 GPU.", "r²SCAN+rVV10 single point, 3 runs (4 atoms, 1,960 k-points, spin-polarised): 70 to 87 s each on 4 vCPUs (Intel Xeon), summing to 3.8 min.", "r²SCAN+rVV10 single point, 2 runs (4 atoms, 196 k-points, spin-polarised, cell with vacuum): 48 to 82 s each on 4 vCPUs (AMD EPYC).", "r²SCAN+rVV10 relaxation in a fixed cell, 5 runs (4 atoms, 196 k-points, spin-polarised, cell with vacuum): from 48 s (4 steps) to 2.5 min (5 steps) on 4 vCPUs, summing to 7.2 min.", "r²SCAN+rVV10 single point with band energies (4 atoms, 196 k-points, bands at 114 k-points, spin-polarised, cell with vacuum): 21 s on 16 vCPUs (AMD EPYC).", "r²SCAN+rVV10 single point with band energies (4 atoms, 196 k-points, bands at 49 k-points, spin-polarised, cell with vacuum): 43 s on 4 vCPUs (AMD EPYC).", "Together these used 65 vCPU-minutes and 4 s of an H100."]}}